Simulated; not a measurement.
{"formula": "Sc3Pt3Zn2", "space_group": "P6_3/mcm", "property": "relaxed structure and formation energy", "method": {"name": "r²SCAN", "program": "our DFT code", "known_error": "On alloys and other crystals with few anions or none in our tests, it missed measured formation enthalpies by 0.05 eV per atom and volumes by 1.5% on average. Its competing phases and elements may have used any of our builds. Put on one zero, their energies agreed within 0.13 meV per atom in nine of ten, but about one magnetic run in fifty ended in another state."}, "notes": ["A learned potential took the relaxation's first steps, and DFT finished it. No distortion of lower symmetry was looked for, except any that an order of spins or orbitals brings, so the crystal may be unstable against one.", "The values with spin–orbit coupling rest on a further run, with no atom moved. All the others leave it out. In our tests on six compounds, our DFT code and VASP differed by 0.01 eV per atom on average in the coupling's effect on the formation energy.", "The hull is built from a list of measured and predicted phases of these elements, in the same method. Most of those were relaxed by a learned potential and then loosely by DFT, which in a few left the potential's cell as it was.", "In our tests the cohesive energies of 22 transition metals missed by 0.4 eV per atom on average, and a compound carries its elements' errors in proportion.", "The states at the Fermi level are averaged over about 0.1 eV.", "The formation energy is relative to hcp Sc (ferromagnetic in r²SCAN, unlike the real metal; the moments lower that metal by about 40 meV per Sc atom), fcc Pt and hcp Zn.", "Our list of phases has no other structure of this formula, so none was compared."], "structure": {"cell": {"a": 7.914, "c": 5.265}, "sites": [["Sc", "6g", 0.2731, 0, 0.25], ["Pt", "6g", 0.6161, 0, 0.25], ["Zn", "4d", "1/3", "2/3", 0]], "relaxed_in": "r²SCAN", "before_relaxation": {"source": "a calculated one from the Alexandria database", "space_group": "P6_3/mcm", "cell": {"a": 7.96, "c": 5.299}, "sites": [["Sc", "6g", 0.2706, 0, 0.25], ["Pt", "6g", 0.6156, 0, 0.25], ["Zn", "4d", "1/3", "2/3", 0]]}}, "values": {"formation_energy_eV_per_atom": -1.004, "energy_above_hull_meV_per_atom": 87, "cohesive_energy_eV_per_atom": 5.01, "band_gap_eV": 0.0, "states_at_fermi_level_per_eV_per_atom": 0.59, "unenhanced_sommerfeld_coefficient_mJ_per_K2_per_mol_of_atoms": 1.38, "density_g_per_cm3": 9.9, "volume_Å3_per_atom": 17.85, "magnetic_order": "none", "formation_energy_with_spin_orbit_eV_per_atom": -0.984, "band_gap_with_spin_orbit_eV": 0.0, "states_at_fermi_level_with_spin_orbit_per_eV_per_atom": 0.61, "dimensions_of_bonding": 3, "is_polar": false, "nearest_neighbours_Å": {"Zn–Zn": 2.63, "Sc–Pt": 2.71}, "neighbours": {"Sc": "5 Pt (3 at 2.71 and 2 at 2.77 Å), 4 Zn at 3.19 Å and 4 Sc at 3.41 Å", "Pt": "5 Sc (3 at 2.71 and 2 at 2.77 Å) and 4 Zn at 2.79 Å", "Zn": "2 Zn at 2.63 Å, 6 Pt at 2.79 Å and 6 Sc at 3.19 Å"}, "shortest_distances_of_other_pairs_Å": {"Pt–Pt": 3.21}, "lowest_mixture_of_other_formulas": [{"formula": "ScPtZn", "space_group": "Cmcm", "share_of_atoms": 0.75, "formation_energy_eV_per_atom": -1.015, "structure_is_from": "the Materials Project"}, {"formula": "ScPt", "space_group": "Cmcm", "share_of_atoms": 0.25, "formation_energy_eV_per_atom": -1.32, "structure_is_from": "OQMD"}], "energy_above_that_mixture_meV_per_atom": 87}, "notes_on_the_results": {"notes": ["The ScPt in the mixture lies 15 meV per atom below a measured form, which is in space group Pm-3m (COD 1523662).", "No lower state came from starting with parallel or opposed spins."]}, "run_times": {"relaxation_and_ground_state": ["The learned potential PET-MAD, first guess at the structure, which DFT may not use (16 atoms): 9 s on 4 vCPUs (AMD EPYC).", "Our DFT code, r²SCAN single point, 7 runs (16 atoms): from 14 s (175 k-points, light settings) to 61 s (175 k-points, spin-polarised, light settings) on 4 vCPUs (Intel Xeon), summing to 4.0 min.", "Our DFT code, r²SCAN single point, 5 runs: from 9 s (16 atoms, 490 k-points) to 42 s (32 atoms, 126 k-points, spin-polarised, light settings) on 16 vCPUs (Intel Xeon), summing to 2.0 min.", "Our DFT code, r²SCAN relaxation (16 atoms, 175 k-points, 5 steps): 9 s on 16 vCPUs (Intel Xeon).", "Our DFT code, r²SCAN single point with band energies (16 atoms, 200 k-points, bands at 104 k-points): 22 s on 16 vCPUs (Intel Xeon).", "Our DFT code, r²SCAN single point with density of states (16 atoms, 96 k-points, 768-point k-mesh for the density of states): 14 s on 16 vCPUs (Intel Xeon).", "Our DFT code, r²SCAN+SOC single point with density of states (16 atoms, 96 k-points, 768-point k-mesh for the density of states): 23 s on 16 vCPUs (AMD EPYC).", "Together these used 67 vCPU-minutes."]}}